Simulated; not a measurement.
{"formula": "NiO2", "space_group": "P-3m1", "property": "point defect", "of": {"defect": "interstitial Cu"}, "method": {"name": "r²SCAN+rVV10 supercell at one k-point, searched from several starting structures in PBEsol, corrected for its size, and set against HSE06's band edges", "program": "VASP 6.6.1, with our DFT code for the band edges and the permittivity, and pydefect 0.10.1 for the correction", "known_error": "Twenty-nine levels of Ti to Cu, nearly all in tetrahedral semiconductors, were 0.2 eV from measured ones on average, but both in gaps of over 3.5 eV were 0.8 too high; formation energies were 0.5 eV off for Schottky and Frenkel pairs, nearly all in halides, and a like calculation of neutral oxygen vacancies was 0.8 eV off."}, "notes": ["Charges from +3 to −1 were calculated, in a supercell of 72 atoms whose images lie 9.6 Å apart. There, at one mean-value k-point, away from Γ, VASP relaxed 13 defect structures with PBEsol, and then, with r²SCAN+rVV10, the best at each charge that the defect held. A relaxation stops, often at its first step in the second functional, once it is predicted to gain under 4 meV more in the first or 8 meV in the second, and that gain is counted. One that runs out of steps may have up to 50 meV left. The size correction (after Kumagai and Oba) uses a static permittivity of 4.5 to 17.9 by axis.", "By these energies the crystal can't form from O₂ at 1000 K and 1 bar (−1.10 eV for O), so, of the growths that its competing phases allow, the one that needs the least of that gas is taken, whether or not it is the best. These energies put the crystal 8 meV per atom above its competing phases of other formulas, which is within the functional's error, so it is taken as level with them, which narrows the chemical potentials' range or fixes them. From its element at 0 K, whatever else that would form, it costs 1.74 eV less.", "Where Cu has a partly filled d or f shell, its levels are less sure, since r²SCAN misplaces such a shell.", "The remaining notes are on the crystal's structure and ground state.", "The gap in r²SCAN+rVV10 is typically 20 to 30% too narrow, by our tests."], "caution": "Some of these results are doubtful; see the notes after them.", "structure": {"cell": {"a": 2.772, "c": 4.335}, "sites": [["Ni", "1a", 0, 0, 0], ["O", "2d", "1/3", "2/3", 0.2168]], "relaxed_in": "r²SCAN+rVV10", "starting_structure": "a guess, made by putting other elements into another crystal's structure, and relaxing or resizing it with learned potentials"}, "values": {"host_band_gap_eV": 2.48, "stable_charges": [2, 1, 0], "further_charges_may_be_stable": true, "transition_levels": [{"charges": "+2/+1", "above_valence_band_eV": 1.29, "below_conduction_band_eV": 1.19}, {"charges": "+1/0", "above_valence_band_eV": null, "below_conduction_band_eV": null}], "formation_energy_with_fermi_level_at_valence_band_top_eV": {"+2": -2.26, "+1": -0.97, "0": null}, "formation_energy_with_fermi_level_in_mid_gap_eV": 0.22, "growth_for_these_energies": {"chemical_potentials_from_elements_at_0_K_eV": {"Cu": -1.74}, "in_equilibrium_with": ["the phases into which the crystal would decompose, in its place", "solid Ni₂O₃ (structure by analogy)", "solid CuNi₂O₄ from the Materials Project"]}, "unpaired_electrons": {"+2": 1, "+1": 0, "0": 1}, "capture_of_a_carrier": {"charge_before": 1, "captures": "hole", "zero_phonon_line_eV": 1.29, "relaxation_energy_eV": 0.16, "mean_phonon_energy_meV": null, "huang_rhys_factor": null, "classical_barrier_to_nonradiative_capture_eV": null, "emission_peak_if_radiative_eV": 1.14, "emission_width_at_300_K_eV": 0.21}}, "ground_state": {"method": "r²SCAN+rVV10", "program": "our DFT code", "energy_above_hull_meV_per_atom": 19, "magnetic_order": "none"}, "notes_on_the_results": {"notes": ["Aligned by the mean electrostatic potential, HSE06's valence-band top lies 0.80 eV below r²SCAN+rVV10's, and its conduction-band bottom 0.49 eV above r²SCAN+rVV10's, whose gap is 1.19 eV with the supercell's settings. Unless it is said below, a deep level stays put while those edges move, so its depth changes by that edge's shift.", "It isn't known whether the defect can turn negative.", "At a charge of +1, it has 6 O at 2.03 Å and 2 Ni at 2.44 Å. At a charge of +2, with one unpaired electron and 54% of the atoms' spin on one Cu, it has 6 O at 2.00 to 2.05 Å. At a charge of 0 the defect has the localised electron. 43% of its orbital is on one Ni, with 32% in all on four O nearby. The Ni's 6 bonds to O, of 1.85 to 1.89 Å, change by between −0.02 and +0.11 Å.", "At a charge of +1 the defect can capture a hole from the valence-band top, which frees 1.29 eV. The atoms then move, by 0.7 amu^½ Å in mass-weighted distance, and give 0.16 eV to phonons, so the emission peaks at 1.14 eV. Of that relaxation, 0.09 eV is the correction for the cell's size, mostly for the ions' polarisation beyond it. The motion and its forces are only those within the cell. They relax too little within the cell for the phonons' energy to be told from noise, but by a classical estimate the band is 0.21 eV wide at half its height at 300 K. As it came, that energy is 52 meV, for a Huang–Rhys factor of 3.0, which is only for information. The two states' parabolas cross 2.1 eV up, which is the classical barrier to capture without light. Any error in HSE06's gap passes into these energies. This isn't the light of a transition within Cu's own d or f shells, which wasn't calculated. With so little relaxation the barrier can't be told from noise either. In our tests in GaN, this method's emission peaks were 0.15 to 0.9 eV too low.", "At a charge of 0 the electron is loosely trapped. In our tests such ones came out up to 1.1 eV deeper than in HSE06, so that charge's energy and levels aren't settled.", "These numbers aren't settled, and are only for information. With the Fermi level at the valence-band top, the formation energy came out at 1.41 eV at a charge of 0. A localised carrier's energy is from an orbital of the distorted cell without it, and moves with its band edge from r²SCAN to HSE06. Counted from the valence-band top, the runs put the level (+1/0) at 2.38 eV.", "With the Fermi level less than 1.13 eV above the valence-band top its energy is below zero, so it would form until it had pushed the Fermi level back.", "Each charge's spin was chosen at a k-point that splits degenerate levels, and in PBEsol unless another came close there, so a higher one may be the true one. Only its likeliest places were calculated, so a lower one may have been missed. Only the nearest neighbours are listed, so longer bonds may be left out. The host's Ni may turn high-spin beside a defect, which wasn't sought, so lower states may have been missed. In such a compound of Ni, HSE06's gap may be too wide as well as too narrow, and the levels' depths err with it. The edges' error also passes into the formation energies of charged states, and of those with a shallow or localised carrier.", "The remaining notes are on the crystal's structure and ground state.", "The crystal's relaxation began in space group C2/m with 3 atoms in the primitive cell, and ended within 0.03 Å of the higher symmetry of space group P-3m1."]}, "run_times": {"this_property": ["Our DFT code, r²SCAN single point, 2 runs (3 atoms): 4 s (288 k-points) and 8 s (1,296 k-points) on 4 vCPUs (AMD EPYC).", "Our DFT code, r²SCAN single point with band energies, 4 runs (3 atoms): from 4 s (288 k-points, bands at 54 k-points) to 8 s (288 k-points, bands at 518 k-points) on 4 vCPUs (AMD EPYC), summing to 23 s.", "Our DFT code, HSE06 single point with band energies (3 atoms, 600 k-points, bands at 7 k-points): 34 s on 16 vCPUs (AMD EPYC).", "Our DFT code, r²SCAN DFPT Γ-point phonons, permittivity and Born charges with their ground state (3 atoms, 726 k-points, 864-point k-mesh for the field's response in a reduced basis, 2,048-point k-mesh for the sum of the electric susceptibility): 57 s on 16 vCPUs (AMD EPYC).", "pydefect, finite-size charge corrections, 19 runs: 2 to 3 s each on 4 vCPUs (AMD EPYC), summing to 42 s.", "Its runs, timed or not, include those on the perfect crystal, and any on an element, but not those behind its hull of competing phases."]}}